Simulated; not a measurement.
{"material": "MgAl₂S₄ on HfNI", "family": "stacked monolayers of unlike semiconductors", "design": {"first": "HfNI", "second": "MgAl2S4"}, "what": "The band offsets of one monolayer on another. The barrier for an electron is the second sheet's conduction edge less the first's, and for a hole the first's valence edge less the second's. Where a sheet's two faces are of different elements, the one named last faces the other sheet. A polar sheet's free structure may be given either way up. No sheet's stability was tested. Structures are Cartesian, in Å.", "method": "Each free sheet is relaxed in r²SCAN+rVV10 within its structure type, after a rough relaxation in PBEsol. Its band edges against the vacuum are HSE06's, with r²SCAN's shift by spin–orbit coupling. A slightly strained common cell, relaxed in r²SCAN+rVV10, adds the dipole that joining makes. It stands for a twisted or incommensurate stack, on which the spacing and binding depend. The sheets' mixing of states and screening of each other are left out, as are excitons, and an alloy is one ordered cell. All is in VASP, without spin polarisation.", "check_against_measurements": {"summary": "No barrier for electrons was scored against a measurement in this family. Five between dichalcogenides of Mo, W or Pt were missed by 0.07 eV on average (Baranowski 2017, Li 2021, Catanzaro 2023, Zhao 2024, Zhang 2025). The one that was found for another sheet, from MoS₂ into BN, is converted from two measurements for holes that disagree (Xing 2020, Huberich 2026), and the calculation is 1.3 eV under their mean. The barrier for holes failed its check, mostly through doubtful measurements that it missed by up to 2.8 eV, as from WSe₂ into SnS₂ (Zribi 2019). It was 0.4 to 0.5 eV too small into BN from three dichalcogenides (Ulstrup 2019, Sushko 2020, Magorrian 2022), and 0.4 too large from MoSe₂ into PbI₂ (Xiao 2020). From WS₂ into GaS it is 0.97 eV, against 0.58 for stoichiometric GaS and 0.92 for a sulphur-poor film (Lu 2021). The least change below is a guess from those misses. No binding energy was checked.", "properties": {"barrier for electrons": {"bar": "unchecked", "least_change_taken_as_resolved": "0.6 eV"}}, "failed": {"barrier for holes": "an error in a change of 1.12 eV, against a bar of 0.35 and 1.07 for predicting no change, mostly through three doubtful measurements among nine"}}, "first": {"name": "HfNI", "formula": "HfNI", "structure_type": "like β-ZrNCl", "edges_against_the_facing_vacuum_eV": {"r2SCAN": {"valence": -5.295, "conduction": -4.023}, "HSE06": {"valence": -5.589, "conduction": -3.805}, "HSE06_with_spin_orbit_shift": {"valence": -5.179, "conduction": -3.813}}, "edges_in_this_cell's_zone": ["Γ", "K"], "gap_eV": 1.367, "least_direct_gap_eV": 2.448, "vacuum_rise_from_far_to_facing_side_eV": 0.0, "before_relaxing": {"symbols": ["I", "Hf", "N", "N", "Hf", "I"], "cell": [[3.62, 0.0, 0.0], [-1.81, 3.135012, 0.0], [0.0, 0.0, 21.151908]], "positions": [[1.81, 1.045004, 7.0], [0.0, 0.0, 9.275954], [-0.0, 2.090008, 9.725954], [0.0, 0.0, 11.425954], [-0.0, 2.090008, 11.875954], [1.81, 1.045004, 14.151908]]}, "relaxed": {"symbols": ["I", "Hf", "N", "N", "Hf", "I"], "cell": [[3.686929, 0.0, 0.0], [-1.843465, 3.192975, 0.0], [0.0, 0.0, 20.91939]], "positions": [[1.843465, 1.064325, 7.0], [0.0, -0.0, 9.194117], [0.0, 2.12865, 9.592948], [0.0, -0.0, 11.326442], [0.0, 2.12865, 11.725273], [1.843465, 1.064325, 13.91939]]}}, "second": {"name": "MgAl2S4", "formula": "MgAl2S4", "structure_type": "octahedra between two planes of tetrahedra", "edges_against_the_facing_vacuum_eV": {"r2SCAN": {"valence": -5.553, "conduction": -3.004}, "HSE06": {"valence": -5.929, "conduction": -2.881}, "HSE06_with_spin_orbit_shift": {"valence": -5.899, "conduction": -2.881}}, "edges_in_this_cell's_zone": ["Γ", "M"], "gap_eV": 3.018, "least_direct_gap_eV": 3.237, "vacuum_rise_from_far_to_facing_side_eV": -0.0, "before_relaxing": {"symbols": ["Mg", "S", "Al", "S", "Al", "S", "S"], "cell": [[3.715232, 0.0, 0.0], [-1.857616, 3.217485, 0.0], [0.0, 0.0, 23.038373]], "positions": [[0.0, 0.0, 11.519186], [-0.0, 2.14499, 10.138035], [-0.0, 2.14499, 7.967679], [1.857616, 1.072495, 12.900337], [1.857616, 1.072495, 15.070693], [0.0, 0.0, 7.0], [0.0, 0.0, 16.038372]]}, "relaxed": {"symbols": ["Mg", "S", "Al", "S", "Al", "S", "S"], "cell": [[3.6778, 0.0, 0.0], [-1.8389, 3.185068, 0.0], [0.0, 0.0, 22.991426]], "positions": [[0.0, 0.0, 11.495713], [-0.0, 2.123379, 10.111002], [-0.0, 2.123379, 7.956874], [1.8389, 1.061689, 12.880424], [1.8389, 1.061689, 15.034552], [0.0, 0.0, 7.0], [0.0, 0.0, 15.991426]]}}, "alignment": "type I, with both carriers lowest in HfNI", "barriers_from_first_into_second_eV": {"electron": 0.912, "hole": 0.739}, "stack": {"principal_strains": [[-0.0012, -0.0012], [0.0012, 0.0012]], "spacing_A": 3.677, "rigid_binding_meV_per_A2": 13.89, "rise_of_second_sheet_by_the_dipole_eV": -0.019, "before_relaxing": {"symbols": ["I", "Hf", "N", "N", "Hf", "I", "I", "Hf", "N", "N", "Hf", "I", "I", "Hf", "N", "N", "Hf", "I", "I", "Hf", "N", "N", "Hf", "I", "I", "Hf", "N", "N", "Hf", "I", "I", "Hf", "N", "N", "Hf", "I", "I", "Hf", "N", "N", "Hf", "I", "Mg", "S", "Al", "S", "Al", "S", "S", "Mg", "S", "Al", "S", "Al", "S", "S", "Mg", "S", "Al", "S", "Al", "S", "S", "Mg", "S", "Al", "S", "Al", "S", "S", "Mg", "S", "Al", "S", "Al", "S", "S", "Mg", "S", "Al", "S", "Al", "S", "S", "Mg", "S", "Al", "S", "Al", "S", "S"], "cell": [[9.742629, 0.0, 0.0], [4.871314, 8.437364, 0.0], [0.0, 0.0, 33.447816]], "positions": [[7.654922, 5.223129, 7.0], [8.350824, 7.232026, 9.194117], [9.742628, 5.624909, 9.592948], [8.350824, 7.232026, 11.326442], [9.742628, 5.624909, 11.725273], [7.654922, 5.223129, 13.91939], [11.134432, 4.017792, 7.0], [11.830335, 6.026688, 9.194117], [3.47951, 4.419571, 9.592948], [11.830335, 6.026688, 11.326442], [3.47951, 4.419571, 11.725273], [11.134432, 4.017792, 13.91939], [4.871314, 2.812454, 7.0], [5.567216, 4.821351, 9.194117], [6.95902, 3.214234, 9.592948], [5.567216, 4.821351, 11.326442], [6.95902, 3.214234, 11.725273], [4.871314, 2.812454, 13.91939], [8.350824, 1.607116, 7.0], [9.046727, 3.616013, 9.194117], [10.438531, 2.008896, 9.592948], [9.046727, 3.616013, 11.326442], [10.438531, 2.008896, 11.725273], [8.350824, 1.607116, 13.91939], [2.087706, 0.401779, 7.0], [2.783608, 2.410675, 9.194117], [4.175412, 0.803558, 9.592948], [2.783608, 2.410675, 11.326442], [4.175412, 0.803558, 11.725273], [2.087706, 0.401779, 13.91939], [10.43853, 7.633805, 7.0], [6.263119, 1.205338, 9.194117], [12.526236, 8.035584, 9.592948], [6.263119, 1.205338, 11.326442], [12.526236, 8.035584, 11.725273], [10.43853, 7.633805, 13.91939], [4.175411, 6.428467, 7.0], [0.0, 0.0, 9.194117], [6.263118, 6.830246, 9.592948], [0.0, 0.0, 11.326442], [6.263118, 6.830246, 11.725273], [4.175411, 6.428467, 13.91939], [11.444432, 7.402026, 21.952103], [12.140335, 5.393129, 23.336814], [12.140335, 5.393129, 25.490942], [10.052628, 5.794909, 20.567392], [10.052628, 5.794909, 18.413264], [11.444432, 7.402026, 26.447816], [11.444432, 7.402026, 17.45639], [7.964922, 6.196688, 21.952103], [8.660825, 4.187792, 23.336814], [8.660825, 4.187792, 25.490942], [6.573118, 4.589572, 20.567392], [6.573118, 4.589572, 18.413264], [7.964922, 6.196688, 26.447816], [7.964922, 6.196688, 17.45639], [10.748531, 3.786013, 21.952103], [1.701804, 1.777117, 23.336814], [1.701804, 1.777117, 25.490942], [9.356727, 2.178896, 20.567392], [9.356727, 2.178896, 18.413264], [10.748531, 3.786013, 26.447816], [10.748531, 3.786013, 17.45639], [4.485412, 4.991351, 21.952103], [5.181314, 2.982454, 23.336814], [5.181314, 2.982454, 25.490942], [3.093608, 3.384234, 20.567392], [3.093608, 3.384234, 18.413264], [4.485412, 4.991351, 26.447816], [4.485412, 4.991351, 17.45639], [7.26902, 2.580675, 21.952103], [7.964923, 0.571779, 23.336814], [7.964923, 0.571779, 25.490942], [5.877216, 0.973559, 20.567392], [5.877216, 0.973559, 18.413264], [7.26902, 2.580675, 26.447816], [7.26902, 2.580675, 17.45639], [3.78951, 1.375338, 21.952103], [9.356726, 7.803805, 23.336814], [9.356726, 7.803805, 25.490942], [7.26902, 8.205585, 20.567392], [7.26902, 8.205585, 18.413264], [3.78951, 1.375338, 26.447816], [3.78951, 1.375338, 17.45639], [0.31, 0.17, 21.952103], [5.877216, 6.598467, 23.336814], [5.877216, 6.598467, 25.490942], [13.532139, 7.000247, 20.567392], [13.532139, 7.000247, 18.413264], [0.31, 0.17, 26.447816], [0.31, 0.17, 17.45639]]}, "relaxed": {"symbols": ["I", "Hf", "N", "N", "Hf", "I", "I", "Hf", "N", "N", "Hf", "I", "I", "Hf", "N", "N", "Hf", "I", "I", "Hf", "N", "N", "Hf", "I", "I", "Hf", "N", "N", "Hf", "I", "I", "Hf", "N", "N", "Hf", "I", "I", "Hf", "N", "N", "Hf", "I", "Mg", "S", "Al", "S", "Al", "S", "S", "Mg", "S", "Al", "S", "Al", "S", "S", "Mg", "S", "Al", "S", "Al", "S", "S", "Mg", "S", "Al", "S", "Al", "S", "S", "Mg", "S", "Al", "S", "Al", "S", "S", "Mg", "S", "Al", "S", "Al", "S", "S", "Mg", "S", "Al", "S", "Al", "S", "S"], "cell": [[9.742629, 0.0, 0.0], [4.871314, 8.437364, 0.0], [0.0, 0.0, 33.587639]], "positions": [[7.654864, 5.223247, 7.000067], [8.350863, 7.232425, 9.194485], [9.742838, 5.625013, 9.594481], [8.349119, 7.231678, 11.328989], [9.742738, 5.624996, 11.727867], [7.652962, 5.216142, 13.921722], [11.134663, 4.017885, 7.0], [11.830671, 6.027074, 9.194405], [3.478416, 4.418789, 9.595372], [11.831182, 6.02896, 11.328517], [3.478844, 4.419747, 11.729699], [11.138884, 4.020817, 13.911693], [4.871363, 2.812644, 7.000041], [5.566876, 4.821568, 9.194802], [6.958352, 3.215678, 9.595536], [5.565307, 4.822425, 11.329712], [6.958962, 3.215097, 11.730787], [4.872824, 2.813821, 13.932898], [8.35056, 1.607415, 7.000218], [9.046353, 3.616043, 9.194471], [10.438409, 2.009252, 9.59513], [9.046659, 3.61503, 11.328722], [10.438879, 2.008784, 11.729112], [8.353788, 1.60538, 13.928938], [2.087942, 0.402211, 7.000254], [2.78404, 2.410283, 9.194783], [4.176857, 0.803072, 9.595477], [2.784844, 2.408543, 11.329491], [4.175707, 0.802995, 11.730891], [2.08966, 0.401072, 13.931363], [10.43863, 7.634205, 7.000062], [6.263405, 1.205837, 9.195096], [12.526876, 8.036064, 9.595293], [6.264204, 1.206459, 11.330414], [12.526972, 8.036212, 11.729901], [10.431782, 7.635616, 13.922075], [4.175548, 6.428318, 7.000239], [0.000155, 0.000232, 9.194478], [6.263165, 6.830606, 9.59508], [0.00093, 0.000182, 11.329126], [6.262644, 6.830455, 11.729429], [4.173507, 6.432936, 13.929157], [11.449698, 7.399942, 22.096568], [12.140898, 5.393786, 23.478078], [12.139478, 5.393405, 25.632251], [10.048775, 5.795474, 20.713473], [10.054143, 5.797323, 18.558792], [11.443674, 7.403115, 26.58575], [11.449562, 7.402395, 17.60555], [7.952062, 6.201938, 22.10281], [8.659367, 4.187936, 23.477082], [8.660653, 4.186719, 25.631511], [6.571602, 4.589811, 20.709653], [6.572986, 4.591829, 18.554617], [7.965332, 6.195623, 26.586765], [7.967581, 6.201457, 17.605437], [10.746615, 3.790413, 22.101999], [1.705147, 1.777299, 23.478633], [1.70228, 1.777215, 25.632252], [9.359571, 2.178694, 20.709311], [9.35399, 2.176134, 18.554573], [10.748486, 3.784922, 26.586313], [10.745215, 3.784558, 17.613565], [4.476468, 4.98308, 22.097297], [5.182079, 2.981061, 23.476311], [5.181786, 2.983198, 25.630224], [3.091145, 3.381542, 20.710438], [3.09567, 3.381958, 18.554721], [4.484606, 4.992405, 26.586179], [4.485971, 4.988196, 17.598179], [7.275467, 2.578535, 22.077967], [7.964836, 0.573242, 23.47684], [7.965118, 0.571803, 25.630807], [5.881189, 0.97138, 20.70843], [5.876603, 0.975533, 18.553505], [7.26864, 2.580561, 26.587467], [7.267483, 2.585229, 17.600083], [3.792456, 1.363343, 22.098496], [9.358696, 7.800756, 23.480144], [9.355741, 7.804458, 25.633254], [7.268175, 8.207013, 20.708803], [7.267707, 8.206811, 18.553314], [3.789366, 1.376205, 26.587639], [3.789841, 1.372533, 17.596718], [0.31417, 0.17766, 22.100158], [5.87145, 6.597981, 23.476895], [5.877757, 6.59873, 25.631405], [13.535759, 7.000726, 20.710593], [13.534106, 6.998715, 18.555644], [0.310302, 0.169428, 26.585521], [0.308578, 0.169347, 17.595641]]}}, "run_times": ["r²SCAN+rVV10 relaxation of a free sheet in VASP, on 9×9 k-points, 2 runs (6 to 7 atoms): 466 to 476 s each on 16 vCPUs (AMD EPYC, Intel Xeon).", "r²SCAN and HSE06 bands of a free sheet in VASP, on 12×12 k-points, 2 runs (6 to 7 atoms): 626 to 1,284 s each on 16 vCPUs (AMD EPYC).", "r²SCAN bands of a free sheet with spin–orbit coupling in VASP, on 24×24 k-points, 2 runs (6 to 7 atoms): 370 to 400 s each on 16 vCPUs (AMD EPYC).", "r²SCAN+rVV10 search for the stack's spacing in VASP, on 3×3 k-points (91 atoms): 5,699 s on 60 vCPUs (AMD EPYC).", "r²SCAN+rVV10 relaxation of the stack in VASP, on 3×3 k-points (91 atoms): 2,038 s on 60 vCPUs (Intel Xeon).", "r²SCAN+rVV10 energy and dipole of the stack in VASP, on 3×3 k-points (91 atoms): 1,026 s on 60 vCPUs (Intel Xeon).", "r²SCAN+rVV10 energy and dipole of the stack's lower sheet in VASP, on 3×3 k-points (42 atoms): 1,134 s on 60 vCPUs (AMD EPYC).", "r²SCAN+rVV10 energy and dipole of the stack's upper sheet in VASP, on 3×3 k-points (49 atoms): 976 s on 60 vCPUs (AMD EPYC)."]}